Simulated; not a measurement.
{"formula": "Y4SbTe3", "space_group": "Cmmm", "property": "Mössbauer parameters", "of": {"nucleus": "121Sb"}, "method": {"name": "r²SCAN+rVV10", "program": "dft", "known_error": "In our tests its isomer shifts missed 16 measured ones by 0.5 mm/s on average, and its quadrupole couplings missed 83 measured ones of various elements, three of them Sb's, by 10% in the median."}, "notes": ["The parameters are for atoms at rest. Velocities are for the γ ray of 37.13 keV. The coupling is eQVzz, for the ground level's tabulated quadrupole moment Q of −543 mb (Stone, IAEA, INDC(NDS)-0833, 2021).", "The isomer shift is against InSb, from the density at the nucleus by a straight line that is fitted to the measured shifts of 16 sites. In our tests that line put InSb itself at +0.47 mm/s, and not at zero. How well it ranks similar crystals hasn't been tested.", "Spin–orbit coupling is left out, which can move the gradients at and beside Sb and Te. In our tests it moved some heavy elements' by next to nothing, and Bi's in Bi₂Se₃ by over half."], "caution": "Some of these results are doubtful; see the notes after them.", "values": {"sites": {"Sb": {"isomer_shift_mm_per_s": 1.77, "quadrupole_coupling_mm_per_s": 0.43, "Vzz_1e21_V_per_m2": -0.97, "asymmetry": 0.25, "Vzz_axis": "along c"}}}, "structure": {"cell": {"a": 8.694, "b": 12.319, "c": 4.351}, "sites": [["Y", "4g", 0.2591, 0, 0], ["Y", "4j", 0, 0.2555, 0.5], ["Sb", "2c", 0.5, 0, 0.5], ["Te", "2d", 0, 0, 0.5], ["Te", "4e", 0.25, 0.25, 0]], "relaxed_in": "r²SCAN+rVV10", "starting_structure": "a calculated one from the Alexandria database"}, "ground_state": {"method": "r²SCAN+rVV10", "program": "dft", "energy_above_hull_meV_per_atom": 10, "magnetic_order": "none"}, "notes_on_the_results": {"notes": ["At Sb, a coarser mesh of k-points changes the quadrupole coupling by 0.07 mm/s.", "By Löwdin's projections, Sb's valence shell holds 1.49 s and 4.00 p electrons, of which the p orbital along the axis of Vzz holds 1.33 electrons, and the two across it 1.33 each on average. These counts move charge from anions to cations, so they compare only between sites with like neighbours, and to about 0.03 electron. In our tests an imbalance of under 0.2 electron followed the gradient poorly. In a few test crystals an s electron was worth about −19 mm/s of shift, and a p electron +1."]}, "run_times": {"this_property": ["r²SCAN+rVV10 single point with electric field gradients, 2 runs (8 atoms): 21 s (864 k-points) and 28 s (1,920 k-points) on 16 vCPUs (Intel Xeon).", "r²SCAN+rVV10 single point (8 atoms, 384 k-points): 10 s on 16 vCPUs (Intel Xeon).", "Together these used 16 vCPU-minutes."]}}